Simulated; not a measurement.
{"formula": "Mg2ScTi3S8", "space_group": "R-3m", "property": "plasma frequency and Fermi velocity", "method": {"name": "r²SCAN", "program": "The DFT code and BoltzTraP2 26.3.1", "known_error": "In our tests on 28 metals, its plasma frequencies missed the measured ones by 13% in the median and were mostly too high, most of all in the magnets Fe and FeSn, at 1.7 and 2.6 times the measured."}, "notes": ["BoltzTraP2 interpolated the bands from 132 irreducible k-points. The sums over the Fermi surface are at 300 K, without spin–orbit coupling. The plasma frequency is Drude's, unscreened. All electrons are taken to have one mean free path λ, which isn't calculated. Correlations that make electrons heavier are left out.", "These are the figures of the magnetic order that is given, and can change much with that order.", "The remaining notes are on the crystal's structure and ground state.", "r²SCAN can give a metal moments that are too large, or that the real one lacks, and can choose the wrong order."], "caution": "Some of these results are doubtful; see the notes after them.", "values": {"plasma_frequency_eV": 0.3, "rms_fermi_velocity_1e5_m_per_s": 0.8, "resistivity_times_mean_free_path_1e-16_ohm_m2": 490, "lowest_plasma_frequency_eV": 0.24, "highest_plasma_frequency_eV": 0.32, "resistivity_times_mean_free_path_along_best_axis_1e-16_ohm_m2": 412, "resistivity_times_mean_free_path_along_worst_axis_1e-16_ohm_m2": 789}, "structure": {"cell": {"a": 7.344, "c": 18.288}, "sites": [["Mg", "6c", 0, 0, 0.3728], ["Sc", "3a", 0, 0, 0], ["Ti", "9d", 0.5, 0, 0.5], ["S", "6c", 0, 0, 0.2402], ["S", "18h", 0.1568, 0.8432, 0.089]], "relaxed_in": "r²SCAN", "starting_structure": "a calculated one from the Materials Project"}, "ground_state": {"method": "r²SCAN", "program": "dft", "energy_above_hull_meV_per_atom": 56, "magnetic_order": "antiferromagnetic", "kind_of_order_is_decided_in_this_method": false}, "notes_on_the_results": {"notes": ["The plasma frequency is 0.32 eV in the ab plane and 0.24 along c, with a root mean square of 0.30. On their own k-mesh, these sums have 0.11 states per eV and atom at the Fermi level.", "The resistivity times λ is 412 × 10⁻¹⁶ Ω m² in the ab plane and 789 along c, with a harmonic mean of 490.", "In this method it has few carriers, whose number rests on a slight overlap of the bands, so these figures are only rough.", "The remaining notes are on the crystal's structure and ground state.", "The magnetic order is undecided, since the lowest states are too close to rank with confidence.", "The ground state's bands, in r²SCAN, touch or overlap only slightly, and that functional can close a real gap."]}, "run_times": {"this_property": ["r²SCAN single point with band energies, 5 runs (28 atoms, 200 k-points, spin-polarised): from 34 s (bands at 48 k-points) to 6.5 min (bands at 320 k-points) on 16 vCPUs, summing to 14 min.", "BoltzTraP2, band interpolation and Boltzmann transport, 3 runs (28 atoms, 14 bands): from 3 s (28 irreducible k-points) to 4 s (132 irreducible k-points) on 4 vCPUs (AMD EPYC), summing to 10 s.", "Together these used 3.9 vCPU-hours."]}}